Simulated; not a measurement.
{"formula": "Rb2BaNb2O7", "space_group": "C2/m", "property": "relaxed structure and formation energy", "method": {"name": "r²SCAN", "program": "dft", "known_error": "On oxides and halides in our tests, it missed measured formation enthalpies by 0.07 eV per atom and volumes by 1% on average. Its competing phases and elements may have used any of our builds. Put on one zero, their energies agreed within 0.13 meV per atom in nine of ten, but about one magnetic run in fifty ended in another state."}, "notes": ["A learned potential took the relaxation's first steps, and DFT finished it. No distortion of lower symmetry was looked for, except any that an order of spins or orbitals brings, so the crystal may be unstable against one.", "The hull is built from a list of measured and predicted phases of these elements, in the same method. Most of those were relaxed by a learned potential and then loosely by DFT, which in a few left the potential's cell as it was.", "In our tests the cohesive energies of 22 transition metals missed by 0.4 eV per atom on average, and a compound carries its elements' errors in proportion.", "A label such as O1 counts that element's sites, in the structure's order.", "The formation energy is relative to bcc Rb, bcc Ba, bcc Nb and O₂ molecules.", "Our list of phases has no other structure of this formula, so none was compared.", "The gap in r²SCAN is typically 20 to 30% too narrow, by our tests."], "structure": {"cell": {"a": 5.737, "b": 5.732, "c": 11.656, "beta": 104.03}, "sites": [["Rb", "4i", 0.1939, 0, 0.3838], ["Ba", "2a", 0, 0, 0], ["Nb", "4i", 0.3934, 0, 0.8094], ["O", "2b", 0, 0.5, 0], ["O", "4i", 0.3278, 0, 0.6472], ["O", "8j", 0.1669, 0.2496, 0.823]], "relaxed_in": "r²SCAN", "before_relaxation": {"source": "a calculated one from the Open Quantum Materials Database", "space_group": "C2/m", "cell": {"a": 5.775, "b": 5.769, "c": 11.63, "beta": 104.12}, "sites": [["Rb", "4i", 0.1954, 0, 0.385], ["Ba", "2a", 0, 0, 0], ["Nb", "4i", 0.395, 0, 0.8079], ["O", "2b", 0, 0.5, 0], ["O", "4i", 0.3239, 0, 0.6424], ["O", "8j", 0.165, 0.2498, 0.8221]]}}, "values": {"formation_energy_eV_per_atom": -2.854, "energy_above_hull_meV_per_atom": 0, "cohesive_energy_eV_per_atom": 5.88, "band_gap_eV": 2.18, "gap_is_direct": false, "least_direct_gap_eV": 2.58, "density_g_per_cm3": 5.41, "volume_Å3_per_atom": 15.5, "magnetic_order": "none", "dimensions_of_bonding": 3, "is_polar": false, "nearest_neighbours_Å": {"Nb–O": 1.84, "Ba–O": 2.84, "Rb–O": 2.85}, "neighbours": {"Rb": "9 O at 2.85 to 3.12 Å", "Ba": "12 O (4 at 2.84, 4 at 2.86 and 4 at 2.87 Å) [BaO₁₂ cuboctahedron]", "Nb": "6 O at 1.84 to 2.16 Å [NbO₆ octahedron, uneven bonds, angles 84 to 96°]", "O1": "2 Nb at 2.16 Å (180° apart) and 4 Ba at 2.87 Å", "O2": "1 Nb at 1.84 Å and 5 Rb at 2.85 to 2.98 Å", "O3": "2 Nb at 1.96 and 2.10 Å (171° apart), 2 Ba at 2.84 and 2.86 Å and 2 Rb at 3.07 and 3.12 Å"}, "shortest_distances_of_other_pairs_Å": {"Ba–Nb": 3.53, "Rb–Nb": 3.57, "Rb–Rb": 3.88}, "lowest_mixture_of_other_formulas": [{"formula": "Ba5Nb4O15", "space_group": "P-3m1", "share_of_atoms": 0.4, "formation_energy_eV_per_atom": -3.21, "structure_is_from": "the Materials Project"}, {"formula": "RbNbO3", "space_group": "P-1", "share_of_atoms": 0.333, "formation_energy_eV_per_atom": -2.728, "structure_is_from": "the Materials Project"}, {"formula": "Rb3NbO4", "space_group": "Pnma", "share_of_atoms": 0.267, "formation_energy_eV_per_atom": -2.359, "structure_is_from": "Alexandria"}], "energy_above_that_mixture_meV_per_atom": -31}, "notes_on_the_results": {"notes": ["Through its 12 O, Ba shares faces with 4 Ba and 8 Nb, and corners with 4 Ba. Through its 6 O, Nb shares faces with 4 Ba, and corners with 5 Nb (Nb–O–Nb 171 to 180°). That count leaves out Rb.", "The relaxed crystal is itself among the listed phases, one from OQMD.", "No moments survive from a start with parallel spins.", "The band gap is indirect, from the zone-boundary point k = (1, 0, −0.5) to Γ. The least direct gap lies at the zone-boundary point k = (0, 0, 0.5). Here k is in the reciprocal axes of the conventional cell."]}, "run_times": {"relaxation_and_ground_state": ["The learned potential PET-MAD, first guess at the structure, which DFT may not use (12 atoms): 10 s on 4 vCPUs (AMD EPYC).", "r²SCAN single point (12 atoms, 48 k-points, spin-polarised): 9 s on 4 vCPUs (AMD EPYC).", "r²SCAN relaxation (12 atoms, 48 k-points, 8 steps): 23 s on 4 vCPUs (Intel Xeon).", "r²SCAN relaxation (12 atoms, 243 k-points, 2 steps): 10 s on 16 vCPUs (Intel Xeon).", "r²SCAN single point with band energies (12 atoms, 48 k-points, bands at 107 k-points): 20 s on 16 vCPUs (Intel Xeon).", "r²SCAN single point with band energies (12 atoms, 48 k-points, bands at 32 k-points): 15 s on 4 vCPUs (Intel Xeon).", "Together these used 12 vCPU-minutes."]}}